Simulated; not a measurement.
{"series": "insertion in a surface bond, as the crystal changes (reaction: SiHSiH₃(g) + H* → SiH₂(SiH₃)*; face: (001)-2×1; cover of the other sites: H)", "what_changes": "the crystal", "about": "These values are gathered from the members' own records, and the series may have further members that aren't given here. A pair of members is compared in the methods that have both. The methods disagree on it if two put it in opposite orders, each by more than any stated margin, and it's otherwise too close to tell if one is within that margin. Signs are counted likewise. A percentage is null where the mean size is within the margin. Agreement between methods doesn't show that they're right.", "quantities": [{"quantity": "the largest rise on the whole way from the reactants to the products, any desorption included, in eV", "methods_and_checks": ["Plane-wave PAW DFT on slabs in the DFT code, with no zero-point terms. A learned potential proposed the structures, r²SCAN+rVV10 converged them, and any other method is a single point on those. This sort of step hasn't been checked against measurements. Where 17 of our saddles' energies from the gas were set against experiments, mostly for small molecules on silicon and metals, r²SCAN+rVV10 was off by 0.38 eV on average (70% of their mean size), and too low in 16. On the same structures the error was 0.30 eV (55%) in rev-vdW-DF2, 0.28 eV (51%) in RPBE. RPBE has no dispersion term, so can put a state that dispersion binds, as it does a large adsorbed molecule, far too high. The methods' agreement is therefore also counted without it. A value “on a cluster” is a hybrid's on the slab, corrected to the named method on a cluster that is cut from it, and so isn't independent of that hybrid's."], "members": [{"member": "Ge, at a surface Ge atom", "note": "No saddle was found. Its own record lists a doubt.", "r²SCAN+rVV10": 0.0}, {"member": "Si, at a surface Si atom", "note": "No saddle was found. Its own record lists a doubt.", "r²SCAN+rVV10": 0.0}]}, {"quantity": "the reaction energy, in eV", "methods_and_checks": ["Plane-wave PAW DFT on slabs in the DFT code, with no zero-point terms. A learned potential proposed the structures, r²SCAN+rVV10 converged them, and any other method is a single point on those. This sort of step hasn't been checked against measurements. Where 17 of our saddles' energies from the gas were set against experiments, mostly for small molecules on silicon and metals, r²SCAN+rVV10 was off by 0.38 eV on average (70% of their mean size), and too low in 16. On the same structures the error was 0.30 eV (55%) in rev-vdW-DF2, 0.28 eV (51%) in RPBE. RPBE has no dispersion term, so can put a state that dispersion binds, as it does a large adsorbed molecule, far too high. The methods' agreement is therefore also counted without it. A value “on a cluster” is a hybrid's on the slab, corrected to the named method on a cluster that is cut from it, and so isn't independent of that hybrid's."], "members": [{"member": "Ge, at a surface Ge atom", "note": "Its own record lists a doubt.", "r²SCAN+rVV10": -3.14, "CCSD(T) on a cluster": -3.01, "HSE06-D3(BJ)": -3.27, "rev-vdW-DF2": -2.91, "RPBE": -2.45, "ωB97M-V": -2.93}, {"member": "Si, at a surface Si atom", "note": "Its own record lists a doubt.", "r²SCAN+rVV10": -3.02, "CCSD(T) on a cluster": -2.87, "HSE06-D3(BJ)": -3.15, "rev-vdW-DF2": -2.81, "RPBE": -2.34, "ωB97M-V": -2.79}], "agreement": {"margin": 0.03, "all methods but CCSD(T) on a cluster and RPBE": {"on_each_member's_sign": {"agree": 2, "disagree": 0}, "on_each_pair's_order": {"agree": 1, "disagree": 0}}, "all methods": {"on_each_member's_sign": {"agree": 2, "disagree": 0}, "on_each_pair's_order": {"agree": 1, "disagree": 0}}, "HSE06-D3(BJ) against r²SCAN+rVV10": {"on_each_member's_sign": {"agree": 2, "disagree": 0}, "on_each_pair's_order": {"agree": 1, "disagree": 0}, "mean_difference": -0.13, "mean_absolute_difference_as_percent_of_the_mean_size": 4.2, "mean_absolute_difference_in_changes_between_members_as_percent_of_their_mean_size": 0.0}, "rev-vdW-DF2 against r²SCAN+rVV10": {"on_each_member's_sign": {"agree": 2, "disagree": 0}, "on_each_pair's_order": {"agree": 1, "disagree": 0}, "mean_difference": 0.22, "mean_absolute_difference_as_percent_of_the_mean_size": 7.1, "mean_absolute_difference_in_changes_between_members_as_percent_of_their_mean_size": 16.7}, "ωB97M-V against r²SCAN+rVV10": {"on_each_member's_sign": {"agree": 2, "disagree": 0}, "on_each_pair's_order": {"agree": 1, "disagree": 0}, "mean_difference": 0.22, "mean_absolute_difference_as_percent_of_the_mean_size": 7.1, "mean_absolute_difference_in_changes_between_members_as_percent_of_their_mean_size": 16.7}, "CCSD(T) on a cluster against r²SCAN+rVV10": {"on_each_member's_sign": {"agree": 2, "disagree": 0}, "on_each_pair's_order": {"agree": 1, "disagree": 0}, "mean_difference": 0.14, "mean_absolute_difference_as_percent_of_the_mean_size": 4.5, "mean_absolute_difference_in_changes_between_members_as_percent_of_their_mean_size": 16.7}, "RPBE against r²SCAN+rVV10": {"on_each_member's_sign": {"agree": 2, "disagree": 0}, "on_each_pair's_order": {"agree": 1, "disagree": 0}, "mean_difference": 0.685, "mean_absolute_difference_as_percent_of_the_mean_size": 22.2, "mean_absolute_difference_in_changes_between_members_as_percent_of_their_mean_size": 8.3}}}]}